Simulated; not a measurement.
{"material": "amorphous SiO₂/largely crystalline HfO₂ with an oxide layer of 75% Al and 25% P", "family": "dipole layers between amorphous silica and largely crystalline hafnia", "design": {"dopant": "Al", "codopant": "P", "share": 25}, "added_cations_1e14_per_cm2": {"Al": 5.44, "P": 1.81}, "method": "Learned potentials made this structure. NEP89 quenched the two films, and PET-MAD relaxed them, and then, with every mass set to 25 u, melted the middle of the stack at 5000 K, held it at 3200 K for 4.5 ps, cooled it to 1400 K in 9 ps and then to 100 K, and relaxed it. r²SCAN at 500 eV (PAW, Γ point, dipole correction) then relaxed it for up to 12 steps, towards 0.12 eV/Å. Atoms tagged 0 stayed where the potentials put them, and those tagged 2 moved as one body. The undoped stacks' and crystalline oxides' values were calculated beforehand in the DFT code, with the same PAW files. A threshold shift is the vacuum step of a blank, which is the same stack with a layer of HfO₂, less this stack's. In trials with P alone, no chain of bonds joined the silica to the hafnia in 3 of 16 cells. The shift of such a cell is that of two separate faces with the oxide between them, and not of a bonded gate stack.", "check_against_measurements": "This method missed its check: for six elements, differences between mean shifts were 0.32 V off, where 0.25 was allowed and predicting no change gives 0.44. That supports a large change's direction, and not its size. The other quantities are unchecked. Measured with Al alone, in other stacks: +40 mV for each 10¹⁴/cm² (Suarez-Segovia et al., IEEE Electron Device Letters), and +0.12 V for 0.56 nm of its oxide (Zheng et al., IEEE Transactions on Electron Devices, 2022). No measured shift was compared for P.", "limits": "There is no silicon channel, gate metal or fixed charge, and the layer was put at the interface by hand. The potentials have no explicit long-range electrostatics. PET-MAD's energies favour large dipoles more than r²SCAN's do, so it probably exaggerates differences between layers. The slab's free faces can set its gap. The melt's height is fixed by an assumed volume for each oxide, which the added thickness mostly repeats.", "note": "This is one small glass. Its step scatters from glass to glass by 0.6 to 1.2 V, depending on the layer, so only the mean of many is a prediction. A state's shares are as the DFT code divides it among the atoms, and another division would give other shares.", "zero_of_the_shifts": "The blank only adds HfO₂ to HfO₂, which should shift nothing, yet its vacuum step lies 0.26 ± 0.05 V from that of the stack with no layer, for an unknown cause. So the zero of these shifts is unsure by about that much, and those from the blank were mostly more negative than the measured ones.", "threshold_shift_of_all_cells_V": {"mean": 0.041, "standard_error": 0.094, "cells": 127, "mean_from_the_stack_with_no_layer": 0.302}, "r2SCAN": {"vacuum_step_hafnia_less_silica_eV": -0.781, "slab_gap_eV": 4.31, "highest_filled_state_shares": {"O": 0.96, "Si": 0.0, "Hf": 0.04, "P": 0.0, "Al": 0.0}, "lowest_empty_state_shares": {"O": 0.42, "Si": 0.0, "Hf": 0.56, "P": 0.0, "Al": 0.01}, "threshold_shift_V": -0.915, "largest_force_left_eV_per_angstrom": 0.119, "dopants": {"Al": {"effective_coordination_number": 3.89, "oxygen_bond_angstrom": 1.779, "share_of_its_oxygens_on_Si": 0.14, "share_of_its_oxygens_on_Hf": 0.71}, "P": {"effective_coordination_number": 3.94, "oxygen_bond_angstrom": 1.538, "share_of_its_oxygens_on_Si": 0.0, "share_of_its_oxygens_on_Hf": 0.5}}, "Si_O_Si_bridges": 46, "oxygens_on_one_Si": 4, "O_O_bonds": 0}, "structure_from_the_learned_potentials": {"cell_angstrom": [10.5, 10.5, 29.0], "elements": "O O O O O Si Si O O O O O O O Si O O Si O O O Si Si Si Si O O Si O O O Si O Si O O O O O O O Si O O O Si O Si O O Si Si O O Si O Si O O Si Si O O O Si O Si O O Si O Si O O O O Hf Hf O Hf Hf O O O O O O O O Hf O O Hf Hf O Hf O Hf Hf O O O Hf O Hf Hf O Hf O Hf O O O O Hf O Hf Hf O Hf O Hf O Hf O O O O O O O O O O O O O O O Hf Hf Hf O O O O P Al O O Al O Al O O P O O Al O Al Al O O O O", "tags": "0001000011000001111000010111010011111001001001101011111011010011100111102112122122111112222121222111112112221121221212221112111222121122212121121111111111111111111111", "positions_angstrom": [[8.595, 2.858, 5.374], [7.49, 2.323, 7.685], [4.572, 2.184, 7.969], [4.218, 6.55, 12.353], [8.938, 7.068, 8.626], [7.246, 3.088, 6.276], [4.482, 1.883, 6.38], [7.182, 4.684, 6.558], [5.413, 1.765, 12.51], [4.32, 0.128, 9.822], [0.291, 10.341, 8.039], [3.583, 8.041, 5.923], [9.866, 8.601, 6.333], [5.073, 6.066, 6.487], [10.054, 2.414, 5.977], [9.9, 4.729, 11.744], [1.867, 5.347, 12.217], [4.68, 1.677, 9.519], [3.684, 2.408, 10.576], [5.875, 2.416, 5.696], [7.478, 7.368, 6.524], [3.532, 6.531, 6.527], [8.811, 2.454, 8.607], [4.2, 8.116, 11.997], [6.568, 6.095, 7.061], [8.833, 3.75, 9.53], [1.814, 9.508, 10.381], [3.941, 2.448, 12.2], [2.935, 6.519, 8.047], [3.436, 5.11, 10.152], [10.207, 0.818, 5.639], [3.209, 9.513, 6.51], [4.136, 4.026, 12.529], [0.587, 8.93, 11.27], [0.658, 9.521, 12.794], [7.843, 4.323, 17.14], [9.011, 1.153, 9.521], [2.65, 5.409, 5.713], [6.499, 6.269, 8.682], [6.209, 1.886, 10.034], [4.184, 0.282, 6.135], [2.167, 3.931, 6.254], [0.934, 5.569, 9.719], [8.343, 9.506, 8.152], [10.048, 2.59, 7.587], [7.671, 6.792, 9.719], [3.119, 9.023, 12.764], [9.527, 10.202, 9.049], [7.774, 2.966, 11.798], [0.786, 3.398, 5.55], [3.432, 5.256, 11.782], [1.912, 9.203, 13.809], [9.809, 9.446, 10.44], [3.933, 8.129, 10.393], [0.596, 5.741, 11.303], [2.064, 4.099, 7.888], [3.273, 9.414, 9.682], [1.899, 7.806, 14.654], [1.741, 9.798, 5.915], [8.524, 4.21, 11.036], [8.673, 8.107, 7.357], [3.147, 9.31, 8.113], [0.348, 7.336, 11.487], [5.548, 8.908, 12.257], [7.094, 9.089, 11.953], [3.262, 2.797, 5.849], [2.335, 5.307, 8.959], [7.445, 8.117, 10.681], [7.395, 0.174, 11.72], [6.747, 1.684, 11.562], [7.663, 8.656, 13.498], [0.245, 10.005, 6.449], [4.2, 2.781, 23.559], [5.086, 2.899, 20.016], [3.301, 1.95, 18.286], [1.758, 2.781, 23.619], [9.828, 0.928, 19.348], [2.908, 4.53, 23.194], [9.408, 8.03, 21.605], [2.685, 0.093, 17.196], [0.319, 6.279, 22.095], [9.449, 9.785, 23.555], [2.632, 8.554, 17.331], [5.41, 6.228, 19.886], [2.852, 6.52, 19.39], [5.506, 9.574, 19.815], [7.172, 9.284, 15.927], [9.448, 2.784, 23.558], [7.007, 2.782, 23.612], [2.907, 1.03, 23.193], [6.688, 1.032, 21.794], [8.056, 5.34, 19.283], [8.154, 4.532, 23.186], [1.126, 5.915, 18.475], [1.758, 9.778, 23.618], [0.321, 2.782, 22.089], [9.41, 1.038, 21.601], [4.157, 3.464, 16.447], [4.667, 0.999, 19.416], [9.921, 9.109, 15.302], [2.29, 4.174, 18.571], [5.106, 4.602, 17.924], [2.907, 8.029, 23.195], [2.697, 1.876, 13.029], [0.17, 7.373, 15.787], [5.569, 6.282, 22.085], [6.684, 4.532, 21.795], [8.155, 8.031, 23.187], [6.981, 6.348, 15.784], [4.041, 4.695, 19.602], [4.16, 1.032, 21.607], [5.03, 7.589, 17.599], [7.008, 6.283, 23.611], [4.201, 9.784, 23.565], [9.349, 8.142, 19.437], [4.159, 8.036, 21.608], [3.831, 8.316, 19.222], [8.157, 1.032, 23.185], [1.436, 1.031, 21.803], [0.323, 9.78, 22.088], [0.071, 6.558, 20.028], [6.461, 6.156, 18.07], [2.975, 10.122, 19.332], [5.57, 2.782, 22.086], [4.648, 10.332, 17.389], [10.214, 7.443, 17.754], [10.174, 4.418, 18.124], [1.434, 4.533, 21.808], [1.76, 6.28, 23.626], [4.203, 6.282, 23.562], [0.1, 9.701, 19.976], [7.008, 9.783, 23.613], [5.891, 2.695, 16.165], [0.843, 1.084, 17.922], [9.405, 4.538, 21.602], [4.156, 4.536, 21.605], [9.449, 6.281, 23.566], [8.52, 10.066, 18.591], [1.436, 8.026, 21.806], [6.614, 9.614, 17.898], [5.569, 9.783, 22.089], [3.518, 7.102, 15.965], [7.466, 7.825, 18.635], [6.685, 8.033, 21.796], [9.566, 5.995, 15.067], [1.678, 6.176, 16.592], [9.096, 2.12, 14.99], [8.465, 9.774, 14.736], [3.956, 5.194, 15.589], [4.833, 7.936, 14.787], [7.191, 2.358, 17.29], [8.703, 1.811, 16.463], [1.632, 2.53, 18.655], [0.478, 2.548, 19.969], [2.043, 10.386, 14.933], [8.728, 4.231, 18.506], [8.472, 3.484, 14.634], [2.742, 2.125, 15.893], [8.204, 5.051, 15.459], [7.719, 5.609, 10.836], [1.819, 1.638, 14.503], [6.534, 7.896, 14.953], [0.117, 2.137, 14.763], [6.484, 1.137, 18.36], [8.393, 2.776, 18.885], [8.489, 0.952, 14.182]]}, "structure_after_r2SCAN": {"cell_angstrom": [10.5, 10.5, 29.0], "elements": "O O O O O Si Si O O O O O O O Si O O Si O O O Si Si Si Si O O Si O O O Si O Si O O O O O O O Si O O O Si O Si O O Si Si O O Si O Si O O Si Si O O O Si O Si O O Si O Si O O O O Hf Hf O Hf Hf O O O O O O O O Hf O O Hf Hf O Hf O Hf Hf O O O Hf O Hf Hf O Hf O Hf O O O O Hf O Hf Hf O Hf O Hf O Hf O O O O O O O O O O O O O O O Hf Hf Hf O O O O P Al O O Al O Al O O P O O Al O Al Al O O O O", "tags": "0001000011000001111000010111010011111001001001101011111011010011100111102112122122111112222121222111112112221121221212221112111222121122212121121111111111111111111111", "positions_angstrom": [[8.595, 2.858, 5.374], [7.49, 2.323, 7.685], [4.572, 2.184, 7.969], [4.24, 6.593, 12.327], [8.938, 7.068, 8.626], [7.246, 3.088, 6.276], [4.482, 1.883, 6.38], [7.182, 4.684, 6.558], [5.493, 1.799, 12.466], [4.334, 0.15, 9.826], [0.291, 10.341, 8.039], [3.583, 8.041, 5.923], [9.866, 8.601, 6.333], [5.073, 6.066, 6.487], [10.054, 2.414, 5.977], [9.932, 4.733, 11.73], [1.906, 5.361, 12.213], [4.728, 1.68, 9.502], [3.77, 2.473, 10.532], [5.875, 2.416, 5.696], [7.478, 7.368, 6.524], [3.532, 6.531, 6.527], [8.811, 2.454, 8.607], [4.333, 8.153, 11.951], [6.568, 6.095, 7.061], [8.846, 3.769, 9.504], [1.866, 9.418, 10.339], [4.034, 2.489, 12.147], [2.935, 6.519, 8.047], [3.449, 5.126, 10.14], [10.207, 0.818, 5.639], [3.209, 9.513, 6.51], [4.202, 4.066, 12.499], [0.64, 8.926, 11.258], [0.813, 9.555, 12.754], [8.24, 4.316, 16.97], [9.017, 1.155, 9.518], [2.65, 5.409, 5.713], [6.499, 6.269, 8.682], [6.267, 1.868, 9.993], [4.184, 0.282, 6.135], [2.167, 3.931, 6.254], [0.946, 5.592, 9.726], [8.343, 9.506, 8.152], [10.048, 2.59, 7.587], [7.684, 6.784, 9.702], [3.302, 9.16, 12.662], [9.527, 10.202, 9.049], [7.824, 2.975, 11.765], [0.786, 3.398, 5.55], [3.469, 5.288, 11.765], [2.108, 9.27, 13.732], [9.856, 9.469, 10.448], [4.072, 8.142, 10.344], [0.624, 5.754, 11.314], [2.064, 4.099, 7.888], [3.334, 9.401, 9.671], [2.193, 7.848, 14.52], [1.741, 9.798, 5.915], [8.561, 4.224, 11.016], [8.673, 8.107, 7.357], [3.147, 9.31, 8.113], [0.356, 7.344, 11.514], [5.709, 8.886, 12.213], [7.235, 9.107, 11.882], [3.262, 2.797, 5.849], [2.335, 5.307, 8.959], [7.518, 8.138, 10.602], [7.479, 0.2, 11.67], [6.816, 1.692, 11.518], [7.918, 8.656, 13.355], [0.245, 10.005, 6.449], [4.666, 2.832, 23.374], [5.503, 2.94, 19.836], [3.699, 1.95, 18.135], [2.224, 2.831, 23.435], [10.25, 0.974, 19.181], [3.374, 4.58, 23.009], [9.874, 8.08, 21.42], [3.086, 0.075, 17.086], [0.785, 6.33, 21.91], [9.915, 9.835, 23.371], [3.026, 8.552, 17.219], [5.824, 6.292, 19.712], [3.264, 6.526, 19.218], [5.942, 9.604, 19.643], [7.508, 9.274, 15.78], [9.914, 2.835, 23.373], [7.473, 2.832, 23.428], [3.373, 1.08, 23.008], [7.154, 1.083, 21.61], [8.487, 5.38, 19.086], [8.62, 4.582, 23.002], [1.535, 5.937, 18.299], [2.224, 9.829, 23.433], [0.787, 2.832, 21.904], [9.876, 1.088, 21.417], [4.497, 3.51, 16.344], [5.078, 1.039, 19.26], [10.213, 9.051, 15.15], [2.758, 4.198, 18.302], [5.548, 4.627, 17.782], [3.373, 8.079, 23.01], [2.8, 1.872, 12.933], [0.483, 7.317, 15.613], [6.035, 6.333, 21.9], [7.15, 4.583, 21.611], [8.62, 8.081, 23.002], [7.328, 6.352, 15.633], [4.469, 4.748, 19.436], [4.626, 1.083, 21.423], [5.418, 7.594, 17.433], [7.474, 6.333, 23.426], [4.667, 9.835, 23.38], [9.776, 8.189, 19.263], [4.625, 8.086, 21.424], [4.267, 8.315, 19.099], [8.623, 1.083, 23.0], [1.902, 1.081, 21.619], [0.789, 9.83, 21.904], [0.506, 6.601, 19.848], [6.874, 6.199, 17.887], [3.406, 10.124, 19.194], [6.036, 2.832, 21.902], [5.056, 10.352, 17.231], [10.606, 7.451, 17.587], [10.591, 4.437, 17.928], [1.9, 4.583, 21.623], [2.226, 6.33, 23.441], [4.669, 6.333, 23.377], [0.534, 9.746, 19.79], [7.474, 9.833, 23.428], [6.217, 2.718, 16.047], [1.243, 1.11, 17.742], [9.871, 4.588, 21.418], [4.622, 4.586, 21.42], [9.915, 6.332, 23.382], [8.939, 10.102, 18.443], [1.902, 8.076, 21.622], [7.03, 9.658, 17.762], [6.035, 9.833, 21.905], [3.857, 7.135, 15.829], [7.886, 7.861, 18.456], [7.151, 8.083, 21.612], [9.894, 5.932, 14.879], [2.032, 6.182, 16.401], [9.363, 2.106, 14.842], [8.778, 9.751, 14.58], [4.347, 5.24, 15.49], [5.15, 7.956, 14.636], [7.534, 2.41, 17.157], [8.984, 1.782, 16.307], [2.04, 2.575, 18.423], [0.939, 2.594, 19.776], [2.287, 10.424, 14.874], [9.145, 4.257, 18.324], [8.714, 3.449, 14.466], [3.059, 2.208, 15.772], [8.512, 5.028, 15.279], [7.746, 5.621, 10.836], [2.06, 1.672, 14.47], [6.839, 7.9, 14.831], [0.377, 2.174, 14.652], [6.891, 1.175, 18.232], [8.818, 2.81, 18.728], [8.804, 0.926, 14.021]]}, "run_times": ["melt and quench of 2 cells with the learned potential PET-MAD, 64 runs (166 atoms): 2,057 to 5,194 s each on 4 vCPUs (AMD EPYC, Intel Xeon).", "r²SCAN relaxation, 127 runs (166 atoms): 99 to 726 s each on 16 vCPUs (AMD EPYC, Intel Xeon).", "HSE06 single point, 4 runs (166 atoms): 439 to 823 s each on 16 vCPUs (AMD EPYC, Intel Xeon)."]}